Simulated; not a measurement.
{"series": "AlN with 4 B on cation sites, in a cell of 48 formula units, as a film", "what_changes": "the strain", "about": "These values are gathered from the members' own records, and the series may have further members that aren't given here. A pair of members is compared in the methods that have both. The methods disagree on it if two put it in opposite orders, each by more than any stated margin, and it's otherwise too close to tell if one is within that margin. Signs are counted likewise. A percentage is null where the mean size is within the margin. Agreement between methods doesn't show that they're right.", "quantities": [{"quantity": "the wurtzite phase's gap, in eV", "methods_and_checks": ["DFT, from structures that the learned potential PET-MAD proposed. Each semilocal functional has its own relaxations, and any other method is a single point on those of r²SCAN+rVV10. A film is a bulk cell, strained from its own composition's stress-free wurtzite phase. The gap counts a defect's level. The nearest checks against measurements follow. The HSE06 gap, against AlScN, AlBN, AlYN and ZnMgO films: 12% off on 13 values (mark 10%); the changes are 39% off; 7 of 8 go the right way. This missed our marks."], "members": [{"member": "-3%", "r²SCAN+rVV10": 5.29, "r²SCAN": 5.3, "PBEsol": 4.48, "LDA": 4.59, "HSE06": 6.05}, {"member": "-2%", "r²SCAN+rVV10": 5.26, "r²SCAN": 5.27, "PBEsol": 4.46, "LDA": 4.71, "HSE06": 6.03}, {"member": "-1%", "r²SCAN+rVV10": 5.13, "r²SCAN": 5.14, "PBEsol": 4.35, "LDA": 4.64, "HSE06": 5.88}, {"member": "0%", "r²SCAN+rVV10": 4.94, "r²SCAN": 4.95, "PBEsol": 4.16, "LDA": 4.45, "HSE06": 5.69}, {"member": "1%", "r²SCAN+rVV10": 4.74, "r²SCAN": 4.75, "PBEsol": 3.97, "LDA": 4.26, "HSE06": 5.49}, {"member": "2%", "r²SCAN+rVV10": 4.54, "r²SCAN": 4.56, "PBEsol": 3.79, "LDA": 4.07, "HSE06": 5.3}, {"member": "3%", "r²SCAN+rVV10": 4.35, "r²SCAN": 4.37, "PBEsol": 3.6, "LDA": 3.88, "HSE06": 5.1}], "agreement": {"margin": 0.03, "all methods": {"on_each_member's_sign": {"agree": 7, "disagree": 0}, "on_each_pair's_order": {"agree": 19, "disagree": 1, "too_close_to_tell": 1}}, "r²SCAN against r²SCAN+rVV10": {"on_each_member's_sign": {"agree": 7, "disagree": 0}, "on_each_pair's_order": {"agree": 20, "disagree": 0, "too_close_to_tell": 1}, "mean_difference": 0.0129, "mean_absolute_difference_as_percent_of_the_mean_size": 0.3, "mean_absolute_difference_in_changes_between_members_as_percent_of_their_mean_size": 1.1}, "PBEsol against r²SCAN+rVV10": {"on_each_member's_sign": {"agree": 7, "disagree": 0}, "on_each_pair's_order": {"agree": 20, "disagree": 0, "too_close_to_tell": 1}, "mean_difference": -0.777, "mean_absolute_difference_as_percent_of_the_mean_size": 15.9, "mean_absolute_difference_in_changes_between_members_as_percent_of_their_mean_size": 6.2}, "LDA against r²SCAN+rVV10": {"on_each_member's_sign": {"agree": 7, "disagree": 0}, "on_each_pair's_order": {"agree": 19, "disagree": 1, "too_close_to_tell": 1}, "mean_difference": -0.521, "mean_absolute_difference_as_percent_of_the_mean_size": 10.7, "mean_absolute_difference_in_changes_between_members_as_percent_of_their_mean_size": 18.5}, "HSE06 against r²SCAN+rVV10": {"on_each_member's_sign": {"agree": 7, "disagree": 0}, "on_each_pair's_order": {"agree": 20, "disagree": 0, "too_close_to_tell": 1}, "mean_difference": 0.756, "mean_absolute_difference_as_percent_of_the_mean_size": 15.4, "mean_absolute_difference_in_changes_between_members_as_percent_of_their_mean_size": 1.9}}}, {"quantity": "the barrier to uniform reversal by the layered hexagonal structure, in meV per formula unit", "methods_and_checks": ["DFT, from structures that the learned potential PET-MAD proposed. Each semilocal functional has its own relaxations, and any other method is a single point on those of r²SCAN+rVV10. A film is a bulk cell, strained from its own composition's stress-free wurtzite phase. A barrier is its top over the starting state, so it leaves out the larger climb from any lower structure on the way. Barriers have no measured values. The nearest checks against measurements follow, for r²SCAN+rVV10. The steepest slope of a uniform reversal's energy against its polarisation, in stress-free cells, against alloy films' coercive fields: 4.0 times as large on 9 values (mark 50%). This missed our marks. In clamped AlScN it's 6 times. Films switch by nuclei and moving walls. That slope's relative changes, against those of coercive fields: the changes are 39% off; 12 of 14 go the right way. This met our marks."], "members": [{"member": "-3%", "r²SCAN+rVV10": 590.7, "r²SCAN": 579.4, "PBEsol": 569.2, "LDA": 592.3, "HSE06": 582.2}, {"member": "-2%", "r²SCAN+rVV10": 527.4, "r²SCAN": 521.1, "PBEsol": 502.0, "LDA": 521.4, "HSE06": 520.3}, {"member": "-1%", "r²SCAN+rVV10": 462.1, "r²SCAN": 459.7, "PBEsol": 435.7, "LDA": 451.2, "HSE06": 456.5}, {"member": "0%", "r²SCAN+rVV10": 399.9, "r²SCAN": 400.1, "PBEsol": 373.6, "LDA": 385.6, "HSE06": 395.6}, {"member": "1%", "r²SCAN+rVV10": 341.2, "r²SCAN": 343.4, "PBEsol": 315.7, "LDA": 324.6, "HSE06": 338.1}, {"member": "2%", "r²SCAN+rVV10": 286.0, "r²SCAN": 289.7, "PBEsol": 261.6, "LDA": 267.6, "HSE06": 283.8}, {"member": "3%", "r²SCAN+rVV10": 233.6, "r²SCAN": 238.6, "PBEsol": 210.7, "LDA": 214.2, "HSE06": 232.4}], "agreement": {"margin": 2.0, "all methods": {"on_each_member's_sign": {"agree": 7, "disagree": 0}, "on_each_pair's_order": {"agree": 21, "disagree": 0}}, "r²SCAN against r²SCAN+rVV10": {"on_each_member's_sign": {"agree": 7, "disagree": 0}, "on_each_pair's_order": {"agree": 21, "disagree": 0}, "mean_difference": -1.27, "mean_absolute_difference_as_percent_of_the_mean_size": 1.1, "mean_absolute_difference_in_changes_between_members_as_percent_of_their_mean_size": 4.4}, "PBEsol against r²SCAN+rVV10": {"on_each_member's_sign": {"agree": 7, "disagree": 0}, "on_each_pair's_order": {"agree": 21, "disagree": 0}, "mean_difference": -24.6, "mean_absolute_difference_as_percent_of_the_mean_size": 6.1, "mean_absolute_difference_in_changes_between_members_as_percent_of_their_mean_size": 1.3}, "LDA against r²SCAN+rVV10": {"on_each_member's_sign": {"agree": 7, "disagree": 0}, "on_each_pair's_order": {"agree": 21, "disagree": 0}, "mean_difference": -12.0, "mean_absolute_difference_as_percent_of_the_mean_size": 3.1, "mean_absolute_difference_in_changes_between_members_as_percent_of_their_mean_size": 5.6}, "HSE06 against r²SCAN+rVV10": {"on_each_member's_sign": {"agree": 7, "disagree": 0}, "on_each_pair's_order": {"agree": 21, "disagree": 0}, "mean_difference": -4.57, "mean_absolute_difference_as_percent_of_the_mean_size": 1.1, "mean_absolute_difference_in_changes_between_members_as_percent_of_their_mean_size": 2.0}}}, {"quantity": "the barrier on the lowest free path found, in meV per formula unit", "methods_and_checks": ["DFT, from structures that the learned potential PET-MAD proposed. Each semilocal functional has its own relaxations, and any other method is a single point on those of r²SCAN+rVV10. A film is a bulk cell, strained from its own composition's stress-free wurtzite phase. A barrier is its top over the starting state, so it leaves out the larger climb from any lower structure on the way. On a free path the rows of atoms needn't reverse in step, so its barrier depends on the cell's size. The main method is r²SCAN+rVV10. The other methods have only the saddle that is highest in the main one. Barriers have no measured values. The nearest checks against measurements follow, for r²SCAN+rVV10. The steepest slope of a uniform reversal's energy against its polarisation, in stress-free cells, against alloy films' coercive fields: 4.0 times as large on 9 values (mark 50%). This missed our marks. In clamped AlScN it's 6 times. Films switch by nuclei and moving walls. That slope's relative changes, against those of coercive fields: the changes are 39% off; 12 of 14 go the right way. This met our marks."], "members": [{"member": "-3%", "r²SCAN+rVV10": 94.7, "r²SCAN": 88.1, "PBEsol": 94.1, "LDA": 98.4, "HSE06": 91.2}, {"member": "-2%", "r²SCAN+rVV10": 92.2, "r²SCAN": 87.5, "PBEsol": 91.2, "LDA": 95.3, "HSE06": 88.7}, {"member": "-1%", "r²SCAN+rVV10": 89.3, "r²SCAN": 85.2, "PBEsol": 87.3, "LDA": 91.1, "HSE06": 85.7}, {"member": "0%", "r²SCAN+rVV10": 85.6, "r²SCAN": 81.7, "PBEsol": 84.1, "LDA": 87.8, "HSE06": 82.4}, {"member": "1%", "r²SCAN+rVV10": 81.9, "r²SCAN": 78.3, "PBEsol": 80.2, "LDA": 83.6, "HSE06": 78.9}, {"member": "2%", "r²SCAN+rVV10": 78.4, "r²SCAN": 74.9, "PBEsol": 76.8, "LDA": 80.2, "HSE06": 75.4}, {"member": "3%", "r²SCAN+rVV10": 75.4, "r²SCAN": 72.5, "PBEsol": 74.0, "LDA": 76.8, "HSE06": 73.6}], "agreement": {"margin": 2.0, "all methods": {"on_each_member's_sign": {"agree": 7, "disagree": 0}, "on_each_pair's_order": {"agree": 19, "disagree": 0, "too_close_to_tell": 2}}, "r²SCAN against r²SCAN+rVV10": {"on_each_member's_sign": {"agree": 7, "disagree": 0}, "on_each_pair's_order": {"agree": 20, "disagree": 0, "too_close_to_tell": 1}, "mean_difference": -4.19, "mean_absolute_difference_as_percent_of_the_mean_size": 4.9, "mean_absolute_difference_in_changes_between_members_as_percent_of_their_mean_size": 15.1}, "PBEsol against r²SCAN+rVV10": {"on_each_member's_sign": {"agree": 7, "disagree": 0}, "on_each_pair's_order": {"agree": 21, "disagree": 0}, "mean_difference": -1.4, "mean_absolute_difference_as_percent_of_the_mean_size": 1.6, "mean_absolute_difference_in_changes_between_members_as_percent_of_their_mean_size": 6.2}, "LDA against r²SCAN+rVV10": {"on_each_member's_sign": {"agree": 7, "disagree": 0}, "on_each_pair's_order": {"agree": 21, "disagree": 0}, "mean_difference": 2.24, "mean_absolute_difference_as_percent_of_the_mean_size": 2.6, "mean_absolute_difference_in_changes_between_members_as_percent_of_their_mean_size": 10.9}, "HSE06 against r²SCAN+rVV10": {"on_each_member's_sign": {"agree": 7, "disagree": 0}, "on_each_pair's_order": {"agree": 20, "disagree": 0, "too_close_to_tell": 1}, "mean_difference": -3.09, "mean_absolute_difference_as_percent_of_the_mean_size": 3.6, "mean_absolute_difference_in_changes_between_members_as_percent_of_their_mean_size": 7.4}}}, {"quantity": "the polarisation that reverses by the layered hexagonal structure, in μC/cm²", "methods_and_checks": ["DFT, from structures that the learned potential PET-MAD proposed. Each semilocal functional has its own relaxations, and any other method is a single point on those of r²SCAN+rVV10. A film is a bulk cell, strained from its own composition's stress-free wurtzite phase. The nearest checks against measurements follow, for r²SCAN+rVV10. The polarisation, against the remanent one of AlScN, AlBN, AlYN, AlGdN, GaScN and ZnMgO films: 7% off on 15 values (mark 10%); the changes are 37% off; 6 of 6 go the right way. This met our marks."], "members": [{"member": "-3%", "r²SCAN+rVV10": 153.3, "r²SCAN": 152.8, "PBEsol": 152.8, "LDA": 155.4}, {"member": "-2%", "r²SCAN+rVV10": 148.3, "r²SCAN": 147.9, "PBEsol": 147.6, "LDA": 150.1}, {"member": "-1%", "r²SCAN+rVV10": 143.5, "r²SCAN": 143.2, "PBEsol": 142.6, "LDA": 145.0}, {"member": "0%", "r²SCAN+rVV10": 138.9, "r²SCAN": 138.6, "PBEsol": 137.7, "LDA": 139.9}, {"member": "1%", "r²SCAN+rVV10": 134.3, "r²SCAN": 134.1, "PBEsol": 132.8, "LDA": 134.9}, {"member": "2%", "r²SCAN+rVV10": 129.7, "r²SCAN": 129.6, "PBEsol": 128.0, "LDA": 129.9}, {"member": "3%", "r²SCAN+rVV10": 125.1, "r²SCAN": 125.2, "PBEsol": 123.0, "LDA": 124.8}], "agreement": {"margin": 0.3, "all methods": {"on_each_member's_sign": {"agree": 7, "disagree": 0}, "on_each_pair's_order": {"agree": 21, "disagree": 0}}, "r²SCAN against r²SCAN+rVV10": {"on_each_member's_sign": {"agree": 7, "disagree": 0}, "on_each_pair's_order": {"agree": 21, "disagree": 0}, "mean_difference": -0.243, "mean_absolute_difference_as_percent_of_the_mean_size": 0.2, "mean_absolute_difference_in_changes_between_members_as_percent_of_their_mean_size": 1.9}, "PBEsol against r²SCAN+rVV10": {"on_each_member's_sign": {"agree": 7, "disagree": 0}, "on_each_pair's_order": {"agree": 21, "disagree": 0}, "mean_difference": -1.23, "mean_absolute_difference_as_percent_of_the_mean_size": 0.9, "mean_absolute_difference_in_changes_between_members_as_percent_of_their_mean_size": 5.6}, "LDA against r²SCAN+rVV10": {"on_each_member's_sign": {"agree": 7, "disagree": 0}, "on_each_pair's_order": {"agree": 21, "disagree": 0}, "mean_difference": 0.986, "mean_absolute_difference_as_percent_of_the_mean_size": 0.8, "mean_absolute_difference_in_changes_between_members_as_percent_of_their_mean_size": 8.6}}}]}